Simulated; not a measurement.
{"formula": "Cu2S", "space_group": "P2_1", "property": "optical response and colour of a metal", "method": {"name": "r²SCAN", "program": "dft", "known_error": "In our tests on 21 metals, its reflectance near 633 nm missed the measured one by 4 percentage points in the median, but by 19 to 28 in copper, TiN and AuAl₂, and in an earlier test by 38 in VN."}, "notes": ["The spectrum is that of independent particles, without local fields or spin–orbit coupling. The free electrons' damping isn't calculated, but taken as 0.1 eV. The transitions between bands are smeared by 0.1 eV, and their lifetimes, which would smooth peaks and dips, are left out.", "A reflectance is a flat surface's at normal incidence, and the colour is that of its mirror reflection in daylight. They and ε are means over polarisations. The film is free-standing and has that mean ε, and the sunlight is AM1.5G. The sphere is far smaller than the wavelength, and a value for a range is a mean over photon energy.", "r²SCAN puts the filled d bands of Cu too high, so any transitions from them begin too low, in a true metal by some tenths of an eV.", "The remaining notes are on the crystal's structure and ground state.", "r²SCAN puts Cu's and Ag's filled d levels too high, so such a compound's gap is typically 0.6 to 1.1 eV too narrow, and can close."], "caution": "The crystal's structure or ground state is in some doubt; see the notes after the results.", "values": {"unscreened_plasma_energy_of_free_electrons_eV": null, "polarisation_of_plasmon_and_onset": "none, as they are those of the mean ε", "lowest_plasmon_eV": null, "interband_onset_eV": null, "reflectance_percent": {"450 nm": 34, "550 nm": 33, "633 nm": 34, "650 nm": 34}, "permittivity_at_633_nm": {"ε1": 9.7, "ε2": 7.0}, "interband_ε2": {"0.5 eV": 6.6, "0.75 eV": 5.3, "1 eV": 5.2, "1.25 eV": 5.9, "1.5 eV": 5.8, "2 eV": 7.1, "3 eV": 8.6, "5 eV": 6.7}, "colour_CIELAB": {"L*": 64, "a*": 2, "b*": -1, "C*": 2}, "sunlight_absorbed_by_an_opaque_piece_percent": 67, "daylight_through_a_10_nm_film_percent": 49, "width_of_hyperbolic_range_eV": 0.0, "absorption_of_a_small_sphere_in_water_um2_per_um3": {"400 to 700 nm": 8.7, "700 to 1350 nm": 3.0}, "mean_interband_ε2_from_800_to_2500_nm": 5.6}, "structure": {"cell": {"a": 3.968, "b": 5.069, "c": 4.957, "beta": 100.2}, "sites": [["Cu", "2a", 0.0132, 0, 0.4613], ["Cu", "2a", 0.1097, 0.8574, 0.9832], ["S", "2a", 0.3111, 0.2188, 0.7975]], "relaxed_in": "r²SCAN", "starting_structure": "a calculated one from the Alexandria database"}, "ground_state": {"method": "r²SCAN", "program": "dft", "energy_above_hull_meV_per_atom": 34, "magnetic_order": "none"}, "notes_on_the_results": {"notes": ["In this method it is a semimetal, whose few free carriers depend on how the Fermi level is smeared. Their plasma energy comes out about 0.3 eV (0.4 nearly perpendicular to the ab plane, 0.3 along b and 0.1 at 6° from a), which is too rough to count as a value, and the plasmon gets none either.", "Up to 8 eV, the mean ε₂ of the transitions between bands has local peaks of 11 at 3.5 eV and 5.9 at 7.2 eV. It is already over 1 at 0.3 eV, the lowest energy that is looked at, so no onset is given.", "At 633 nm, by axis, ε is 8.6 + 6.9i at 14° from c, 9.3 + 12i along b and 11 + 1.8i at 25° from a. Depending on the polarisation, the reflectance runs from 29 to 40%, a contrast of 11 points.", "The absorption of a small sphere of it in water has no strong, clear peak between 0.5 and 5 eV, but rises to 53 μm² per μm³ by 5 eV. The sphere's plasmon needs ε₁ near −3.5 and a small ε₂.", "From 7.44 eV to 8 eV, the highest that is looked at, ε₁ is negative for one polarisation and positive for another. But to count as hyperbolic it has to be larger in size than ε₂ in both, and no such range is 0.05 eV wide. Within that stretch it comes nearest at 7.70 eV, where ε is −0.42 + 5.1i along b and 0.48 + 5.7i perpendicular to the bc plane.", "The remaining notes are on the crystal's structure and ground state.", "Another structure of this formula, one from the Materials Project in space group P2_1/c, lies 15 meV per atom below the crystal.", "Another structure of this formula, one from the Materials Project in space group P4_32_12, lies 9 meV per atom below the crystal."]}, "run_times": {"this_property": ["r²SCAN single point with independent-particle optics (6 atoms, 616 k-points, 308-point k-mesh for the optics, 75 bands, k·p interpolation between the k-points): 1.8 min on 4 vCPUs (Intel Xeon)."]}}